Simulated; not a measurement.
{"formula": "RhCuAl2", "space_group": "P4/mmm", "property": "Bader charges", "method": {"name": "r²SCAN, with Bader's analysis of the density", "program": "our DFT code", "known_error": "In our tests on over 100 crystals, our DFT code's and VASP's mean charges of an element differed by 0.01 e in the median, and by about 0.3 e at most, in perchlorates, where our DFT code's match a calculation with all the electrons."}, "notes": ["A Bader charge is not an oxidation state: in a salt it's usually smaller, and in an alloy it also counts how the atoms share the space.", "Our own script averages the atoms' charges, and gives any maximum of the density on a bond between two like atoms of a non-metal or metalloid to those atoms.", "Electrons between the atoms, as in an electride, count as an atom's unless the density has a maximum there."], "values": {"mean_charges_e": {"Rh": -2.58, "Cu": -1.14, "Al": 1.86}, "mean_basin_volumes_Å3": {"Rh": 23.7, "Cu": 16.4, "Al": 6.2}}, "structure": {"cell": {"a": 4.191, "c": 2.987}, "sites": [["Rh", "1a", 0, 0, 0], ["Cu", "1c", 0.5, 0.5, 0], ["Al", "2e", 0, 0.5, 0.5]], "relaxed_in": "r²SCAN", "starting_structure": "a calculated one from the Alexandria database"}, "ground_state": {"method": "r²SCAN", "program": "our DFT code", "energy_above_hull_meV_per_atom": 63, "magnetic_order": "none"}, "notes_on_the_results": {"notes": ["The remaining notes are on the crystal's structure and ground state.", "The crystal lies 63 meV per atom above another structure of this formula, one built by analogy with a form of IrCuAl₂, in space group Cmme."]}, "run_times": {"this_property": ["Our DFT code, r²SCAN single point with Bader charges (4 atoms, 3,872 k-points): 19 s on 4 vCPUs (Intel Xeon)."]}}